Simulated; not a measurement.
{"formula": "Hf2ZrPtAu2Al3", "space_group": "Amm2", "property": "optical response and colour of a metal", "method": {"name": "r²SCAN", "program": "dft", "known_error": "In our tests on 21 metals, its reflectance near 633 nm missed the measured one by 4 percentage points in the median, but by 19 to 28 in copper, TiN and AuAl₂, and in an earlier test by 38 in VN."}, "notes": ["The spectrum is that of independent particles, without local fields or spin–orbit coupling. The free electrons' damping isn't calculated, but taken as 0.1 eV. The transitions between bands are smeared by 0.1 eV, and their lifetimes, which would smooth peaks and dips, are left out.", "A reflectance is a flat surface's at normal incidence, and the colour is that of its mirror reflection in daylight. They and ε are means over polarisations. The film is free-standing and has that mean ε, and the sunlight is AM1.5G. The sphere is far smaller than the wavelength, and a value for a range is a mean over photon energy. The dip is the lowest clear local minimum from 390 to 750 nm, and its place is only rough.", "r²SCAN puts the filled d bands of Au too high, so any transitions from them begin too low, in a true metal by some tenths of an eV.", "The lowest plasmon is taken as the first energy at which ε₁ rises through zero with an ε₂ under 2, or under 5 if that zero is sharp. The strongest peak of energy loss can lie far higher. Over 8 eV ε₁ often grazes zero, so the plasmon can be many eV wide, and another zero could have counted. Its energy hasn't been tested against measurement."], "structure": {"cell": {"a": 4.102, "b": 11.735, "c": 6.722}, "sites": [["Hf", "4d", 0, 0.2062, 0], ["Zr", "2a", 0, 0, 0.3793], ["Pt", "2a", 0, 0, 0.7984], ["Au", "4e", 0.5, 0.1686, 0.2924], ["Al", "2b", 0.5, 0, 0.0384], ["Al", "4e", 0.5, 0.1211, 0.6711]], "relaxed_in": "r²SCAN", "starting_structure": "a calculated one from the Open Quantum Materials Database"}, "values": {"unscreened_plasma_energy_of_free_electrons_eV": 2.67, "least_unscreened_plasma_energy_over_polarisations_eV": 2.11, "polarisation_of_plasmon_and_onset": "along a", "lowest_plasmon_eV": 15.61, "interband_onset_eV": null, "reflectance_percent": {"450 nm": 50, "550 nm": 51, "633 nm": 50, "650 nm": 49}, "permittivity_at_633_nm": {"ε1": 6.8, "ε2": 21}, "dip_in_reflectance": {"wavelength_nm": 480, "reflectance_percent": 47}, "interband_ε2": {"0.5 eV": 23, "0.75 eV": 34, "1 eV": 32, "1.25 eV": 30, "1.5 eV": 28, "2 eV": 21, "3 eV": 16, "5 eV": 9.9}, "colour_CIELAB": {"L*": 76, "a*": 0, "b*": 1, "C*": 1}, "sunlight_absorbed_by_an_opaque_piece_percent": 47, "daylight_through_a_10_nm_film_percent": 23, "width_of_hyperbolic_range_eV": 0.0, "absorption_of_a_small_sphere_in_water_um2_per_um3": {"400 to 700 nm": 13, "700 to 1350 nm": 4.8}, "mean_interband_ε2_from_800_to_2500_nm": 31}, "ground_state": {"method": "r²SCAN", "program": "dft", "energy_above_hull_meV_per_atom": 0, "magnetic_order": "none"}, "notes_on_the_results": {"notes": ["The free electrons' plasma energy is 2.67 eV (3.4 along a, 2.4 along b and 2.1 along c). The plasmon is given for light polarised along a, where the crystal conducts best. That polarisation's ε₁ first rises through zero at 0.46 eV, but with an ε₂ of 36 that is too damped to count as a plasmon. The lowest zero that is sharp, or has little loss, is the plasmon at 15.61 eV.", "Up to 8 eV, the mean ε₂ of the transitions between bands has local peaks of 34 at 0.8 eV and 11 at 5.3 eV. For light polarised along a, the ε₂ of the transitions between bands is already over 1 at 0.3 eV, the lowest energy that is looked at, so no onset is given. A clear window, in which it stays under 1 just above the plasmon, is looked for only where the plasmon lies under 5 eV.", "At 633 nm, by axis, ε is 8.3 + 14i along a, 6.1 + 23i along b and 5.9 + 26i along c. Depending on the polarisation, it reflects 42% along a, 53% along b and 55% along c, a contrast of 12 points by the unrounded values.", "Between 0.5 and 5 eV, a small sphere of it in water absorbs with its most prominent peak at 4.12 eV, where its cross-section for each volume is 44 μm² per μm³ and ε is −0.33 + 7.2i for the polarisation that absorbs most. The sphere's plasmon needs ε₁ near −3.5 and a small ε₂.", "From 5.55 eV to 6.25 eV, ε₁ is negative for one polarisation and positive for another, and that is the widest of several such stretches. But to count as hyperbolic it has to be larger in size than ε₂ in both, and no such range is 0.05 eV wide. Within that stretch it comes nearest at 5.92 eV, where ε is 0.88 + 8.8i along a, −1.7 + 8.4i along b and −1.6 + 8.7i along c."]}, "run_times": {"this_property": ["r²SCAN single point with independent-particle optics (9 atoms, 420 k-points, 210-point k-mesh for the optics, 133 bands, k·p interpolation between the k-points): 2.0 min on 4 vCPUs (AMD EPYC)."]}}